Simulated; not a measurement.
{"formula": "Mg2SiO4", "space_group": "Fd-3m", "property": "point defect", "of": {"defect": "interstitial Si"}, "method": {"name": "DD-RSH-CAM supercell at one k-point, with the atoms held where r²SCAN left them after a search in PBEsol, and corrected for its size", "program": "VASP 6.6.1, with our DFT code for the band gap and the permittivities, and pydefect 0.10.1 for the correction", "known_error": "This sort of defect wasn't checked systematically, but donors' levels deeper than 0.1 eV were 0.4 eV from measured ones on average, and anion vacancies' 0.2 eV."}, "notes": ["Each charge's spin was chosen at a k-point that splits degenerate levels, and in PBEsol unless another came close there, so a higher one may be the true one. Only its likeliest places were calculated, so a lower one may have been missed. Only the nearest neighbours are listed, so longer bonds may be left out.", "In our tests on nine oxides of Zn, Cd or main-group metals, DD-RSH-CAM's gap was always wider than the measured one, by 0.7 eV on average. So this gap may be too wide, and levels may lie nearer one edge or both than is given.", "The remaining notes are on the crystal's structure and ground state.", "A real form can lie above another if it is made at high pressure or temperature. DFT can also misrank two forms, as r²SCAN puts rutile above anatase, and hcp Co above bcc.", "The gap in r²SCAN is typically 20 to 30% too narrow, by our tests."], "caution": "Some of these results are doubtful; see the notes after them.", "structure": {"origin_choice": 2, "cell": {"a": 8.061}, "sites": [["Mg", "16c", 0, 0, 0], ["Si", "8b", 0.375, 0.375, 0.375], ["O", "32e", 0.2558, 0.2558, 0.2558]], "relaxed_in": "r²SCAN", "starting_structure": "a calculated one from the Materials Project"}, "values": {"host_band_gap_eV": 9.18, "stable_charges": [4, 2, 1, 0], "further_charges_may_be_stable": true, "transition_levels": [{"charges": "+4/+2", "above_valence_band_eV": 4.55, "below_conduction_band_eV": 4.63}, {"charges": "+2/+1", "above_valence_band_eV": 5.81, "below_conduction_band_eV": 3.37}, {"charges": "+1/0", "above_valence_band_eV": 6.45, "below_conduction_band_eV": 2.74}]}, "ground_state": {"method": "r²SCAN", "program": "our DFT code", "energy_above_hull_meV_per_atom": 55, "magnetic_order": "none"}, "notes_on_the_results": {"notes": ["Charges from +4 to 0 were calculated, in a supercell of 84 atoms whose images lie 9.9 Å apart. There, at one mean-value k-point, away from Γ, VASP relaxed 19 defect structures with PBEsol, and then, with r²SCAN, the best at each charge that the defect held. A relaxation stops, often at its first step in the second functional, once it is predicted to gain under 4 meV more in the first or 8 meV in the second, and that gain is counted. One that runs out of steps may have up to 50 meV left. The size correction (after Kumagai and Oba) uses a static permittivity of 7.5.", "VASP then ran DD-RSH-CAM on five of the defect's structures and on the perfect cell, with the atoms held. Those are the states that were stable in r²SCAN or might become so, and the hybrid hasn't tested any other charge. The valence-band top is the perfect cell's highest level, moved by r²SCAN's step from its k-point to the true top, and the gap of 9.2 eV is DD-RSH-CAM's by our DFT code. DD-RSH-CAM's share of exact exchange falls from 100% at short range to 34% at long range, which is the inverse of the crystal's electronic permittivity, and is half way between at 0.3 Å.", "As the Fermi level rises through the gap, the defect's charge goes from +4 to +2, then +1, then 0. (+4/+2) lies 4.55 eV above the valence-band top and 4.63 eV below the conduction-band bottom. It takes more than one electron at once (negative U), and there the charge +3 lies 1.27 eV higher. (+2/+1) lies 5.81 eV above the valence-band top and 3.37 eV below the conduction-band bottom. (+1/0) lies 6.45 eV above the valence-band top and 2.74 eV below the conduction-band bottom. No negative state was found to be stable in the gap.", "Counting from the valence-band top, the study from r²SCAN's energies, in HSE06's gap of 7.0 eV, has (+4/+2) at 3.02 eV; (+2/+1) at 4.25 eV; (+1/0) at 5.07 eV. That puts (+4/+2) 3.97 eV, (+2/+1) 2.73 eV and (+1/0) 1.92 eV below HSE06's conduction-band bottom.", "At a charge of +2, it has 3 O at 1.58 to 1.75 Å, and one O atom has moved 0.9 Å off its site. At a charge of +1, with one unpaired electron and 44% of the atoms' spin on one Si, it has 4 O at 1.67 to 1.88 Å, and one Si atom has moved 0.9 Å away from it. At a charge of 0, it has 2 O at 1.64 Å, and 2 O atoms have moved 0.8 Å off their sites. At a charge of +4, it has 5 O at 1.59 to 1.84 Å, and one Si atom has moved 1.3 Å away from it.", "At a charge of +2, DD-RSH-CAM leaves a force of 1.3 eV/Å, net of any in the perfect cell, on an atom, so that state might gain up to some tenths of an eV by relaxing.", "No run was made at a negative charge, since the search stops where PBEsol shows no level of the defect's own for more electrons, so such a state isn't ruled out.", "The remaining notes are on the crystal's structure and ground state.", "The crystal lies 55 meV per atom above another structure of this formula, a measured one (COD 9014297) in space group Pnma."]}, "run_times": {"this_property": ["Our DFT code, r²SCAN DFPT permittivity and Born charges with their ground state (14 atoms, 4×4×4 k-mesh, further k-points of its own for the field's response): 17 s on 4 vCPUs (Intel Xeon Platinum 8175M).", "Our DFT code, RPA@r²SCAN dielectric matrix at one q-point with its ground state (14 atoms, 4 k-points, 1,176 empty bands, 150 eV screening cutoff): 8 s on 16 vCPUs (AMD EPYC).", "Our DFT code, DD-RSH-CAM single point (14 atoms, 4×4×4 k-mesh): 12 s on 16 vCPUs (AMD EPYC).", "Our DFT code, DD-RSH-CAM's screened stand-in single point with band energies (14 atoms, 4×4×4 k-mesh, bands at 1 k-point): 18 s on 16 vCPUs (AMD EPYC).", "Our DFT code, r²SCAN single point (14 atoms, 4×4×4 k-mesh): 2 s on 4 vCPUs (AMD EPYC 9R45).", "Our DFT code, HSE06 single point with band energies (14 atoms, 4×4×4 k-mesh, bands at 1 k-point): 18 s on 16 vCPUs (AMD EPYC).", "Our DFT code, r²SCAN single point with band energies (14 atoms, 5×5×5 k-mesh, bands at 4 k-points): 6 s on 4 vCPUs (AMD EPYC).", "Our DFT code, r²SCAN DFPT Γ-point phonons, permittivity and Born charges with their ground state (14 atoms, 4×4×4 k-mesh, further k-points of its own for the field's response): 22 s on 4 vCPUs (AMD EPYC 9R45).", "pydefect, finite-size charge corrections, 22 runs: 2 to 3 s each on 4 vCPUs (AMD EPYC), summing to 49 s.", "Its runs, timed or not, include those on the perfect crystal, and the semilocal search for the defect's structures."]}}